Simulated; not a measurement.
{"material": "amorphous SiO₂/largely crystalline HfO₂ with an oxide layer of Tb, at 10.9×10¹⁴ cations/cm²", "family": "thinner and thicker dipole layers between amorphous silica and largely crystalline hafnia", "design": {"dopant": "Tb", "codopant": null, "share": 50, "cations": 12}, "added_cations_1e14_per_cm2": {"Tb": 10.88}, "method": "Learned potentials made this structure. NEP89 quenched the two films, and PET-MAD relaxed them, and then, with every mass set to 25 u, melted the middle of the stack at 5000 K, held it at 3200 K for 4.5 ps, cooled it to 1400 K in 9 ps and then to 100 K, and relaxed it. r²SCAN in our DFT code at 500 eV (PAW, Γ point, dipole correction) then relaxed it for up to 12 steps, towards 0.12 eV/Å. Atoms tagged 0 stayed where the potentials put them, and those tagged 2 moved as one body. The undoped stacks' and crystalline oxides' values were calculated beforehand in our DFT code, with the same PAW files. A threshold shift is the vacuum step of a blank, which is the same stack with a layer of HfO₂, less this stack's. The learned potential is poor for open 4f shells, so it melted Y in place of Tb, and only the DFT relaxation tells the two apart. There Tb is trivalent, with its 4f electrons held in the core, so their levels are left out of the gap. The blank's layer has as many cations as this one. What HSE06 adds to the blank is taken from a blank with eight. No cell was tested for whether bonds still join the silica to the hafnia.", "check_against_measurements": "At this dose the method failed its check. With La, Al and Y, mean shifts from the blank were 0.37 V off, where predicting no shift gives 0.29, though the three came out in the measured order. From the stack with no layer, which wasn't the check's zero, they were 0.20 V off. The measured values were interpolated or scaled from other doses, and the other elements and quantities are unchecked at this one. No measured shift was compared for Tb.", "limits": "There is no silicon channel, gate metal or fixed charge, and the layer was put at the interface by hand. The potentials have no explicit long-range electrostatics. PET-MAD's energies favour large dipoles more than r²SCAN's do, so it probably exaggerates differences between layers. The slab's free faces can set its gap. The melt's height is fixed by an assumed volume for each oxide, which the added thickness mostly repeats.", "note": "This is one small glass. Its step scatters from glass to glass by 0.6 to 1.2 V, depending on the layer, so only the mean of many is a prediction. A state's shares are as our DFT code divides it among the atoms, and another division would give other shares.", "caution": "Some of these results are doubtful; see the notes after them.", "zero_of_the_shifts": "The blank only adds HfO₂ to HfO₂, which should shift nothing, yet its vacuum step lies 0.41 ± 0.05 V from that of the stack with no layer, for an unknown cause. So the zero of these shifts is unsure by about that much, and those from the blank were mostly more negative than the measured ones.", "threshold_shift_of_all_cells_V": {"mean": -0.633, "standard_error": 0.089, "cells": 128, "mean_from_the_stack_with_no_layer": -0.223}, "r2SCAN": {"vacuum_step_hafnia_less_silica_eV": -0.692, "slab_gap_eV": 4.089, "highest_filled_state_shares": {"Si": 0.0, "O": 0.95, "Hf": 0.04, "Tb": 0.0}, "lowest_empty_state_shares": {"Si": 0.03, "O": 0.55, "Hf": 0.04, "Tb": 0.38}, "threshold_shift_V": -1.151, "largest_force_left_eV_per_angstrom": 0.108, "dopants": {"Tb": {"effective_coordination_number": 5.32, "oxygen_bond_angstrom": 2.268, "share_of_its_oxygens_on_Si": 0.39, "share_of_its_oxygens_on_Hf": 0.47}}, "Si_O_Si_bridges": 42, "oxygens_on_one_Si": 12, "O_O_bonds": 0}, "structure_from_the_learned_potentials": {"cell_angstrom": [10.5, 10.5, 31.0], "elements": "Si O O O O Si O Si O O O O O O O O Si O O O O Si Si O Si Si Si Si O O O O O O O O O Si O O O Si Si O O O Si O Si Si Si Si O O Si O O O O O O O Si Si O O Si Si O Si O O Hf O O O Hf O O Hf O Hf Hf Hf O O O Hf Hf Hf O O O O O O O O O O O Hf O Hf Hf O O O Hf Hf O Hf O Hf O O O O O Hf Hf O O O O O Hf O O O O Hf Hf O Hf O O O O O O O Hf Hf Tb Tb Tb O Tb O O Tb O O O Tb O Tb O Tb O O O O O O Tb Tb O O Tb Tb O O", "tags": "111110011001101000000000011101110111111111001001100110110110101100000001212111111121211212121212122122221121111111212222212221112212211122221222111111111111111111111111111111", "positions_angstrom": [[2.627, 9.659, 11.145], [6.416, 2.817, 13.266], [9.916, 0.692, 16.698], [2.761, 8.05, 10.8], [4.002, 10.383, 10.614], [8.188, 0.898, 7.003], [1.486, 5.811, 5.354], [6.594, 4.386, 13.511], [0.388, 7.764, 11.623], [5.612, 6.841, 7.35], [10.018, 4.666, 8.613], [8.645, 3.67, 10.605], [0.746, 4.377, 13.951], [2.063, 1.444, 7.974], [8.796, 8.957, 10.531], [3.98, 1.221, 6.025], [5.26, 0.381, 6.596], [0.76, 6.857, 7.669], [5.217, 0.581, 8.197], [10.128, 4.132, 6.107], [8.543, 2.496, 7.33], [6.962, 6.324, 8.149], [1.515, 7.2, 6.263], [6.756, 0.891, 6.191], [4.861, 9.972, 9.305], [1.714, 6.892, 11.179], [9.509, 2.269, 10.875], [9.589, 1.169, 15.218], [9.312, 0.175, 6.029], [9.281, 0.028, 14.14], [7.075, 5.146, 12.202], [2.158, 6.098, 12.525], [3.102, 7.544, 6.477], [8.832, 8.098, 13.05], [7.554, 4.566, 14.879], [2.3, 9.754, 12.728], [6.283, 9.464, 9.94], [0.997, 2.846, 13.417], [1.505, 10.354, 10.195], [10.374, 1.72, 9.56], [6.809, 5.476, 9.572], [7.533, 3.284, 15.998], [1.259, 4.335, 6.067], [4.125, 8.691, 8.612], [1.483, 5.83, 9.978], [7.865, 5.227, 7.284], [2.407, 1.551, 6.344], [3.607, 1.22, 15.883], [1.614, 5.739, 14.019], [0.943, 5.465, 8.49], [9.067, 4.085, 7.362], [7.75, 9.161, 9.314], [2.897, 5.624, 15.054], [0.387, 9.993, 7.893], [9.224, 7.757, 11.549], [0.452, 1.962, 14.748], [1.448, 0.438, 5.648], [8.417, 1.22, 11.369], [5.117, 4.873, 14.04], [7.754, 7.709, 8.582], [0.067, 2.569, 12.119], [8.077, 10.421, 8.348], [7.873, 5.087, 10.767], [4.482, 6.126, 14.96], [0.643, 8.482, 5.71], [5.111, 9.277, 6.272], [0.287, 9.986, 6.27], [4.492, 8.036, 7.155], [2.027, 2.975, 5.61], [0.948, 0.635, 8.894], [1.867, 4.512, 7.57], [2.548, 2.574, 13.251], [8.426, 9.694, 24.108], [1.197, 0.94, 20.078], [4.545, 9.687, 25.594], [5.922, 2.729, 21.696], [10.186, 0.954, 21.516], [6.053, 6.194, 21.64], [8.899, 0.759, 19.914], [2.3, 6.264, 20.221], [8.962, 4.484, 19.828], [4.841, 7.948, 21.554], [0.591, 0.933, 25.204], [2.156, 9.599, 20.17], [7.31, 0.945, 23.824], [8.702, 6.185, 21.841], [7.302, 9.661, 18.15], [5.842, 0.94, 25.218], [7.51, 6.25, 20.072], [3.183, 6.178, 24.113], [3.425, 9.704, 21.986], [1.736, 9.68, 25.632], [3.5, 6.244, 21.984], [4.545, 6.182, 25.595], [3.53, 7.985, 20.037], [1.737, 6.178, 25.632], [3.659, 2.635, 18.358], [6.99, 6.194, 25.646], [1.74, 2.679, 25.631], [0.707, 9.615, 21.665], [4.595, 4.438, 23.63], [0.593, 7.931, 25.209], [4.591, 0.935, 23.632], [0.592, 4.431, 25.208], [2.264, 2.677, 19.984], [1.057, 4.518, 19.836], [4.548, 2.69, 25.587], [0.204, 5.665, 17.162], [10.306, 4.12, 18.238], [10.111, 7.897, 21.503], [1.019, 2.635, 18.044], [4.766, 0.919, 21.454], [6.2, 4.584, 19.661], [10.183, 4.465, 21.56], [9.838, 0.945, 23.621], [3.388, 2.506, 21.78], [9.842, 7.939, 23.625], [4.595, 7.93, 23.636], [9.795, 9.694, 25.579], [5.842, 4.44, 25.22], [8.428, 6.194, 24.113], [8.779, 8.104, 19.954], [7.313, 7.942, 23.828], [6.991, 2.692, 25.64], [6.988, 9.692, 25.637], [8.675, 9.703, 21.99], [4.951, 4.491, 21.553], [6.204, 0.951, 19.829], [2.064, 0.93, 23.816], [9.796, 6.188, 25.586], [8.75, 2.701, 21.964], [8.426, 2.695, 24.109], [3.181, 9.681, 24.115], [1.784, 9.38, 15.473], [7.386, 9.743, 20.317], [1.454, 9.616, 18.154], [9.84, 4.442, 23.624], [2.069, 7.929, 23.823], [7.313, 4.447, 23.829], [2.065, 4.43, 23.818], [0.741, 2.766, 21.614], [9.798, 2.69, 25.581], [5.844, 7.938, 25.222], [3.181, 2.682, 24.11], [4.995, 0.915, 17.818], [0.371, 8.941, 13.811], [3.874, 9.59, 14.709], [4.616, 9.454, 16.883], [9.534, 9.568, 18.142], [6.075, 2.877, 16.557], [5.325, 0.422, 13.751], [4.408, 2.352, 14.253], [2.838, 6.183, 18.199], [7.618, 6.496, 17.96], [0.94, 7.795, 19.839], [4.465, 4.614, 18.081], [8.621, 3.777, 17.074], [8.911, 6.3, 16.202], [8.185, 2.023, 15.139], [1.697, 0.864, 16.844], [5.954, 9.706, 21.743], [6.204, 7.93, 19.89], [0.677, 6.885, 14.655], [3.693, 0.473, 19.726], [0.78, 6.172, 21.764], [8.919, 6.308, 10.908], [7.488, 2.702, 20.217], [1.512, 7.589, 16.955], [4.615, 7.576, 14.346], [9.82, 8.164, 16.603], [5.908, 7.986, 17.706], [7.362, 0.753, 13.107], [3.562, 4.528, 20.122], [5.144, 6.063, 16.443]]}, "structure_after_r2SCAN": {"cell_angstrom": [10.5, 10.5, 31.0], "elements": "Si O O O O Si O Si O O O O O O O O Si O O O O Si Si O Si Si Si Si O O O O O O O O O Si O O O Si Si O O O Si O Si Si Si Si O O Si O O O O O O O Si Si O O Si Si O Si O O Hf O O O Hf O O Hf O Hf Hf Hf O O O Hf Hf Hf O O O O O O O O O O O Hf O Hf Hf O O O Hf Hf O Hf O Hf O O O O O Hf Hf O O O O O Hf O O O O Hf Hf O Hf O O O O O O O Hf Hf Tb Tb Tb O Tb O O Tb O O O Tb O Tb O Tb O O O O O O Tb Tb O O Tb Tb O O", "tags": "111110011001101000000000011101110111111111001001100110110110101100000001212111111121211212121212122122221121111111212222212221112212211122221222111111111111111111111111111111", "positions_angstrom": [[2.589, 9.661, 11.078], [6.368, 2.722, 12.882], [9.832, 0.638, 16.307], [2.738, 8.067, 10.721], [3.95, 10.413, 10.558], [8.188, 0.898, 7.003], [1.486, 5.811, 5.354], [6.588, 4.248, 13.266], [0.374, 7.676, 11.573], [5.612, 6.841, 7.35], [10.018, 4.666, 8.613], [8.452, 3.575, 10.286], [0.601, 4.394, 13.638], [2.063, 1.444, 7.974], [8.685, 8.831, 10.665], [3.98, 1.221, 6.025], [5.26, 0.381, 6.596], [0.76, 6.857, 7.669], [5.217, 0.581, 8.197], [10.128, 4.132, 6.107], [8.543, 2.496, 7.33], [6.962, 6.324, 8.149], [1.515, 7.2, 6.263], [6.756, 0.891, 6.191], [4.861, 9.972, 9.305], [1.743, 6.875, 11.117], [9.343, 2.22, 10.614], [9.45, 1.112, 14.851], [9.312, 0.175, 6.029], [9.164, -0.02, 13.744], [7.212, 5.116, 12.1], [2.273, 6.002, 12.36], [3.102, 7.544, 6.477], [8.835, 7.58, 13.09], [7.486, 4.389, 14.669], [2.224, 9.751, 12.631], [6.277, 9.48, 9.964], [0.816, 2.852, 13.11], [1.435, 10.37, 10.203], [10.345, 1.733, 9.401], [6.716, 5.5, 9.542], [7.355, 3.105, 15.759], [1.259, 4.335, 6.067], [4.125, 8.691, 8.612], [1.528, 5.804, 9.936], [7.865, 5.227, 7.284], [2.407, 1.551, 6.344], [3.508, 1.144, 15.442], [1.657, 5.604, 13.808], [0.943, 5.465, 8.49], [9.067, 4.085, 7.362], [7.755, 9.157, 9.349], [2.927, 5.203, 14.769], [0.387, 9.993, 7.893], [9.217, 7.536, 11.534], [0.276, 1.973, 14.418], [1.448, 0.438, 5.648], [8.266, 1.114, 10.965], [5.098, 4.769, 13.647], [7.754, 7.709, 8.582], [-0.22, 2.596, 11.901], [8.077, 10.421, 8.348], [7.857, 5.03, 10.614], [4.417, 5.936, 14.616], [0.643, 8.482, 5.71], [5.111, 9.277, 6.272], [0.287, 9.986, 6.27], [4.492, 8.036, 7.155], [2.027, 2.975, 5.61], [0.948, 0.635, 8.894], [1.867, 4.512, 7.57], [2.344, 2.556, 12.838], [8.299, 9.64, 23.58], [1.18, 0.913, 19.644], [4.418, 9.633, 25.066], [5.813, 2.694, 21.116], [10.07, 0.909, 20.991], [5.951, 6.13, 21.126], [8.815, 0.671, 19.383], [2.194, 6.194, 19.742], [8.807, 4.548, 19.365], [4.727, 7.892, 21.043], [0.464, 0.878, 24.677], [2.054, 9.532, 19.689], [7.184, 0.891, 23.297], [8.576, 6.167, 21.344], [7.095, 9.617, 17.631], [5.716, 0.886, 24.691], [7.408, 6.205, 19.552], [3.056, 6.124, 23.586], [3.303, 9.631, 21.484], [1.609, 9.626, 25.105], [3.396, 6.177, 21.463], [4.418, 6.127, 25.068], [3.413, 7.896, 19.519], [1.611, 6.123, 25.105], [3.367, 2.426, 17.884], [6.864, 6.139, 25.119], [1.613, 2.624, 25.104], [0.574, 9.546, 21.133], [4.468, 4.383, 23.103], [0.466, 7.876, 24.682], [4.464, 0.881, 23.105], [0.465, 4.376, 24.68], [2.038, 2.737, 19.53], [0.87, 4.55, 19.338], [4.421, 2.635, 25.06], [-0.057, 5.651, 16.596], [10.075, 4.169, 17.753], [9.992, 7.839, 20.989], [0.767, 2.674, 17.639], [4.644, 0.862, 20.928], [6.049, 4.577, 19.09], [10.034, 4.463, 21.068], [9.711, 0.89, 23.093], [3.263, 2.435, 21.268], [9.716, 7.884, 23.098], [4.468, 7.875, 23.108], [9.668, 9.639, 25.051], [5.715, 4.386, 24.693], [8.302, 6.139, 23.586], [8.656, 8.053, 19.447], [7.186, 7.887, 23.3], [6.864, 2.637, 25.113], [6.861, 9.637, 25.11], [8.554, 9.658, 21.47], [4.847, 4.432, 21.028], [6.116, 0.896, 19.348], [1.938, 0.876, 23.289], [9.67, 6.134, 25.059], [8.62, 2.647, 21.404], [8.3, 2.64, 23.582], [3.054, 9.627, 23.588], [1.737, 9.385, 15.264], [7.255, 9.691, 19.831], [1.229, 9.595, 17.778], [9.713, 4.388, 23.097], [1.942, 7.874, 23.296], [7.186, 4.393, 23.302], [1.938, 4.375, 23.291], [0.593, 2.76, 21.111], [9.672, 2.636, 25.053], [5.717, 7.883, 24.695], [3.054, 2.627, 23.582], [4.915, 0.755, 17.369], [0.302, 8.905, 13.747], [3.762, 9.51, 14.384], [4.439, 9.318, 16.495], [9.343, 9.482, 17.643], [5.83, 2.77, 16.159], [5.181, 0.354, 13.354], [4.249, 2.286, 13.814], [2.748, 6.072, 17.71], [7.633, 6.532, 17.388], [0.816, 7.664, 19.276], [4.293, 4.41, 17.558], [8.319, 3.351, 17.011], [8.807, 6.46, 15.456], [7.995, 1.878, 14.839], [1.626, 0.906, 16.571], [5.834, 9.65, 21.251], [6.096, 7.88, 19.41], [0.914, 6.859, 14.451], [3.686, 0.221, 19.204], [0.673, 6.142, 21.304], [8.99, 6.177, 10.703], [7.401, 2.664, 19.591], [1.419, 7.568, 16.679], [4.383, 7.409, 14.058], [9.753, 8.287, 15.901], [5.744, 7.831, 17.256], [7.217, 0.665, 12.74], [3.412, 4.426, 19.62], [5.152, 5.889, 16.05]]}, "notes_on_the_results": {"known_limit": "Where our DFT code holds a lanthanide's 4f shell in the core, it uses pslibrary's PAW files with an added f projector. That projector was set by agreement with VASP, so a repeat in VASP isn't wholly independent. "}, "run_times": ["melt and quench of 2 cells with the learned potential PET-MAD, 64 runs (174 atoms): 2,714 to 5,619 s each on 4 vCPUs (AMD EPYC, Intel Xeon).", "r²SCAN relaxation in our DFT code, 128 runs (174 atoms): 144 to 793 s each on 16 vCPUs (AMD EPYC, Intel Xeon).", "HSE06 single point in our DFT code, 4 runs (174 atoms): 538 to 1,112 s each on 16 vCPUs (AMD EPYC, Intel Xeon)."]}